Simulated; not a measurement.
{"formula": "Li6CuO4", "space_group": "P4_2/nmc", "property": "relaxed structure and formation energy", "method": {"name": "r²SCAN", "program": "dft", "known_error": "On oxides and halides in our tests, it missed measured formation enthalpies by 0.07 eV per atom and volumes by 1% on average. Its competing phases and elements may have used any of our builds. Put on one zero, their energies agreed within 0.13 meV per atom in nine of ten, but about one magnetic run in fifty ended in another state."}, "notes": ["A learned potential took the relaxation's first steps, and DFT finished it. No distortion of lower symmetry was looked for, except any that an order of spins or orbitals brings, so the crystal may be unstable against one.", "The hull is built from a list of measured and predicted phases of these elements, in the same method. Most of those were relaxed by a learned potential and then loosely by DFT, which in a few left the potential's cell as it was.", "In our tests the cohesive energies of 22 transition metals missed by 0.4 eV per atom on average, and a compound carries its elements' errors in proportion.", "A label such as Li1 counts that element's sites, in the structure's order.", "The formation energy is relative to bcc Li, fcc Cu and O₂ molecules.", "Our list of phases has no other structure of this formula, so none was compared.", "The relaxed crystal is itself among the listed phases, one from the Materials Project.", "r²SCAN can choose the wrong magnetic order, or give one to a crystal that really has none."], "caution": "Some of these results are doubtful; see the notes after them.", "structure": {"origin_choice": 2, "cell": {"a": 6.543, "c": 4.522}, "sites": [["Li", "4d", 0.25, 0.25, 0.1861], ["Li", "8f", 0.5318, 0.4682, 0.25], ["Cu", "2a", 0.75, 0.25, 0.75], ["O", "8g", 0.25, 0.0172, 0.447]], "relaxed_in": "r²SCAN", "before_relaxation": {"source": "a calculated one from the Materials Project", "space_group": "P4_2/nmc", "origin_choice": 2, "cell": {"a": 6.633, "c": 4.59}, "sites": [["Li", "4d", 0.25, 0.25, 0.1875], ["Li", "8f", 0.5317, 0.4683, 0.25], ["Cu", "2a", 0.75, 0.25, 0.75], ["O", "8g", 0.25, 0.0176, 0.4473]]}}, "values": {"formation_energy_eV_per_atom": -1.733, "energy_above_hull_meV_per_atom": 55, "cohesive_energy_eV_per_atom": 3.98, "band_gap_eV": 0.94, "gap_is_direct": false, "least_direct_gap_eV": 0.98, "density_g_per_cm3": 2.9, "volume_Å3_per_atom": 8.8, "magnetic_order": "ferromagnetic", "kind_of_order_is_decided_in_this_method": false, "net_moment_μB_per_formula_unit": 1.0, "dimensions_of_bonding": 3, "is_polar": false, "nearest_neighbours_Å": {"Li–O": 1.87, "Cu–O": 1.96}, "neighbours": {"Li1": "4 O (2 at 1.87 and 2 at 1.93 Å) [LiO₄ tetrahedron, angles 104 to 111°]", "Li2": "4 O (2 at 2.00 and 2 at 2.05 Å) [LiO₄, with angles of 96, 101, 110 and 134°]", "Cu": "4 O at 1.96 Å [CuO₄ tetrahedron, angles 102 to 126°]", "O": "6 Li at 1.87 to 2.05 Å and 1 Cu at 1.96 Å"}, "shortest_distances_of_other_pairs_Å": {"Li–Li": 2.26, "Li–Cu": 2.61}, "lowest_mixture_of_other_formulas": [{"formula": "Li2O", "space_group": "Fm-3m", "share_of_atoms": 0.545, "formation_energy_eV_per_atom": -1.982, "structure_is_from": "the Materials Project"}, {"formula": "Li2CuO2", "space_group": "Immm", "share_of_atoms": 0.455, "formation_energy_eV_per_atom": -1.555, "structure_is_from": "the Materials Project"}], "energy_above_that_mixture_meV_per_atom": 55}, "notes_on_the_results": {"notes": ["Another state ties with parallel spins, which are shown by convention.", "Through its 4 O, Li1 shares edges with 6 Li, and corners with 8 Li (Li–O–Li 102 to 123°) and 4 Cu. Through its 4 O, Li2 shares edges with 4 Li and 1 Cu, and corners with 12 Li (Li–O–Li 91 to 161°) and 2 Cu. Through its 4 O, Cu shares edges with 4 Li, and corners with 16 Li.", "The magnetic order is undecided, since the lowest states are too close to rank with confidence.", "The gap depends on the order: in r²SCAN and on the same k-points, another state, with opposed spins and no net moment, has a gap that is 0.09 eV wider.", "The band gap is indirect, from a point near k = (0.16, 0, 0.28) to Γ. Both edges of the gap belong to the minority spin. The least direct gap within one spin lies at a point near k = (0, 0, 0.13). Here k is in the reciprocal axes of the conventional cell.", "Without a U, the gap in r²SCAN of a compound with moments on an open d shell can be several times too narrow."]}, "run_times": {"relaxation_and_ground_state": ["The learned potential PET-MAD, first guess at the structure, which DFT may not use (22 atoms): 9 s on 4 vCPUs (AMD EPYC).", "r²SCAN single point, 5 runs (22 atoms): from 10 s (175 k-points, light settings) to 25 s (175 k-points, spin-polarised, light settings) on 4 vCPUs (Intel Xeon), summing to 83 s.", "r²SCAN single point, 9 runs (spin-polarised): from 6 s (22 atoms, 200 k-points) to 25 s (44 atoms, 64 k-points, light settings) on 16 vCPUs (Intel Xeon), summing to 2.3 min.", "r²SCAN relaxation (22 atoms, 175 k-points, spin-polarised, 6 steps): 12 s on 16 vCPUs (Intel Xeon).", "r²SCAN single point with band energies, 2 runs (22 atoms, 192 k-points, spin-polarised): 11 s (bands at 47 k-points) and 23 s (bands at 89 k-points) on 16 vCPUs.", "Together these used 55 vCPU-minutes."]}}